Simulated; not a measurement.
{"formula": "Ba3InTi2O9", "space_group": "P-3m1", "property": "Bader charges", "method": {"name": "r²SCAN, with Bader's analysis of the density", "program": "our DFT code", "known_error": "In our tests on over 100 crystals, our DFT code's and VASP's mean charges of an element differed by 0.01 e in the median, and by about 0.3 e at most, in perchlorates, where our DFT code's match a calculation with all the electrons."}, "notes": ["Sites are numbered by element in the order of the structure's list, and are given only where an element's atoms differ by 0.05 e or more.", "A Bader charge is not an oxidation state: in a salt it's usually smaller, and in an alloy it also counts how the atoms share the space.", "Our own script averages the atoms' charges, and gives any maximum of the density on a bond between two like atoms of a non-metal or metalloid to those atoms.", "Electrons between the atoms, as in an electride, count as an atom's unless the density has a maximum there.", "The remaining notes are on the crystal's structure and ground state.", "r²SCAN can give a metal moments that are too large, or that the real one lacks, and can choose the wrong order."], "caution": "The crystal's structure or ground state is in some doubt; see the notes after the results.", "values": {"mean_charges_e": {"Ba": 1.59, "In": 1.98, "Ti": 2.32, "O": -1.26}, "charges_of_unlike_sites_e": {"O1": -1.23, "O2": -1.28}, "mean_basin_volumes_Å3": {"Ba": 21.3, "In": 10.9, "Ti": 6.9, "O": 12.9}}, "structure": {"cell": {"a": 5.768, "c": 7.094}, "sites": [["Ba", "1a", 0, 0, 0], ["Ba", "2d", "1/3", "2/3", 0.328], ["In", "1b", 0, 0, 0.5], ["Ti", "2d", "1/3", "2/3", 0.8251], ["O", "3e", 0.5, 0, 0], ["O", "6i", 0.1742, 0.8258, 0.6789]], "relaxed_in": "r²SCAN", "starting_structure": "a calculated one from the Alexandria database"}, "ground_state": {"method": "r²SCAN", "program": "our DFT code", "energy_above_hull_meV_per_atom": 28, "magnetic_order": "ferromagnetic", "kind_of_order_is_decided_in_this_method": false}, "notes_on_the_results": {"notes": ["The remaining notes are on the crystal's structure and ground state.", "The magnetic order is undecided, since the lowest states are too close to rank with confidence.", "The ground state's Fermi level lies about 0.3 eV below a gap of about 3.1 eV, with 1 hole between them for every 15 atoms. The crystal's carriers and moments are those of holes in its anions' p bands. A functional without exact exchange spreads such holes too far, and so can a hybrid on the same symmetric structure. A real crystal would probably trap them, on single anions or in bonds between two, and not be a magnetic metal."]}, "run_times": {"this_property": ["Our DFT code, r²SCAN single point with Bader charges (15 atoms, 486 k-points, spin-polarised): 32 s on 16 vCPUs (AMD EPYC)."]}}